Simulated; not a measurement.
{"formula": "KHgF3", "space_group": "Pm-3m", "property": "Seebeck coefficient against doping and temperature", "of": {"carriers": "electrons"}, "method": {"name": "Boltzmann equation at a constant relaxation time, on HSE06's bands with spin–orbit coupling, as our own script fitted them to its levels and r²SCAN's", "program": "The DFT code and BoltzTraP2 26.3.1", "known_error": "In our tests on 16 doped crystals with gaps under 1 eV in r²SCAN, it missed 66 measured coefficients by 20 μV/K in the median, and nine in ten by under 70."}, "notes": ["BoltzTraP2 interpolated the bands from 174 k-points that symmetry leaves distinct, and misses further points near the edges by about 1 meV.", "Each mass is that of one parabolic band with as many electrons and the same conductivity or Seebeck coefficient.", "While one sign of carrier conducts, the coefficient depends on how the relaxation time changes with energy, and not on its length. The second set of values has scattering in proportion to the density of states, which in doped crystals missed measurements by more, nearly always falling short, and sometimes had the wrong sign.", "The highest power factor is sought among the dopings of 10¹⁷ to 10²¹ per cm³ that give the coefficient the carriers' own sign, and leave the Fermi level within 0.5 eV of the gap.", "Doping only moves the Fermi level in the static crystal's bands, which is crude at 10²¹ per cm³. Phonon drag and polarons are left out, and whether the crystal can be so doped or so heated isn't calculated.", "The remaining notes are on the crystal's structure and ground state.", "A real form can lie above another if it is made at high pressure or temperature. DFT can also misrank two forms, as r²SCAN puts rutile above anatase, and hcp Co above bcc.", "With spin–orbit coupling a gap in r²SCAN is usually too narrow, so it needn't be nearer the real one than the gap without."], "caution": "Some of these results are doubtful; see the notes after them.", "values": {"net_doping_per_cm3": [1e+18, 1e+19, 1e+20, 1e+21], "seebeck_coefficient_microvolt_per_K": {"300 K": [-373, -185, -54, null], "600 K": [-462, -268, -102, null], "900 K": [-515, -319, -140, null]}, "seebeck_coefficient_with_scattering_by_density_of_states_microvolt_per_K": {"300 K": [-325, -146, -35, null], "600 K": [-415, -224, -71, null], "900 K": [-468, -273, -103, null]}, "conductivity_over_relaxation_time_1e18_per_ohm_m_s": {"300 K": [0.071, 0.71, 6.9, null], "600 K": [0.07, 0.7, 6.9, null], "900 K": [0.069, 0.69, 6.8, null]}, "fermi_level_above_the_conduction_band_bottom_eV": {"300 K": [-0.04, 0.03, 0.19, null], "600 K": [-0.15, -0.02, 0.18, null], "900 K": [-0.27, -0.08, 0.17, null]}, "conductivity_mass_in_electron_masses": {"300 K": [0.39, 0.4, 0.41, null], "600 K": [0.4, 0.4, 0.41, null], "900 K": [0.41, 0.41, 0.42, null]}, "seebeck_mass_in_electron_masses": {"300 K": [0.39, 0.39, 0.39, null], "600 K": [0.39, 0.39, 0.4, null], "900 K": [0.39, 0.39, 0.4, null]}, "highest_power_factor_over_relaxation_time_1e10_W_per_m_K2_s": {"300 K": 2.6, "600 K": 7.3, "900 K": 13}, "doping_at_that_power_factor_per_cm3": {"300 K": 2e+19, "600 K": 6e+19, "900 K": 1e+20}, "seebeck_coefficient_at_that_power_factor_microvolt_per_K": {"300 K": -134, "600 K": -132, "900 K": -132}, "gap_of_these_bands_eV": 2.16}, "structure": {"cell": {"a": 4.518}, "sites": [["K", "1a", 0, 0, 0], ["Hg", "1b", 0.5, 0.5, 0.5], ["F", "3c", 0, 0.5, 0.5]], "relaxed_in": "r²SCAN", "starting_structure": "a calculated one from the Materials Project"}, "ground_state": {"method": "r²SCAN", "program": "dft", "energy_above_hull_meV_per_atom": 57, "magnetic_order": "none"}, "notes_on_the_results": {"notes": ["The bands are r²SCAN's, corrected by a fit to HSE06's own levels at 42 k-points. Near the edges the fit misses a point that is left out of it by about 1 meV, on average.", "The bands have a gap of 2.16 eV, against a gap of 0.96 eV in r²SCAN with spin–orbit coupling.", "Within 0.3 eV of their bottom, the conduction bands have minima at Γ (one valley).", "A null Seebeck coefficient at one doping is where the Fermi level would lie over 0.5 eV beyond the gap, which wasn't calculated.", "The remaining notes are on the crystal's structure and ground state.", "The crystal lies 57 meV per atom above another structure of this formula, one from Alexandria in space group Pmma.", "At its size, the gap in r²SCAN is typically 20 to 40% too narrow, by our tests, and can be under half the real one."]}, "run_times": {"this_property": ["r²SCAN+SOC single point with band energies, 3 runs (5 atoms, 5×5×5 k-mesh): from 5 s (bands at 10 k-points) to 6 s (bands at 2 k-points) on 4 vCPUs (AMD EPYC), summing to 17 s.", "r²SCAN+SOC single point with band energies, 2 runs (5 atoms, 5×5×5 k-mesh): 6 s (bands at 88 k-points) and 7 s (bands at 96 k-points) on 16 vCPUs (AMD EPYC).", "Gaussian-process model of a hybrid's correction to the bands, 3 runs: 1 s each on 4 vCPUs (Intel Xeon), summing to 3 s.", "HSE06+SOC single point with band energies, 2 runs (5 atoms, 5×5×5 k-mesh, light settings): 30 s (bands at 18 k-points) and 31 s (bands at 14 k-points) on 16 vCPUs (AMD EPYC).", "BoltzTraP2, band interpolation and Boltzmann transport (5 atoms, 3 bands, 174 irreducible k-points): 4 s on 4 vCPUs (Intel Xeon).", "BoltzTraP2, band interpolation and search for valleys (5 atoms, 3 bands, 174 irreducible k-points): 3 s on 4 vCPUs (Intel Xeon).", "Together these used 22 vCPU-minutes."]}}